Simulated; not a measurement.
{"title": "H₂O breaking the Si–N back bond of (*N)₂Si(OH)₂, on β-Si₃N₄(0001) with 6.0 NH₂ and 6.0 NH per nm² (after 1 H₂O)", "sort": "cleavage of a back bond", "process": "chemical etching, by neutral molecules or atoms in a vacuum, with no ions, light or solvent", "equation": "(*N)₂Si(OH)₂ + H₂O(g) → (*N)Si(OH)₃ + *NH", "notation": "A star marks an atom that is bound to the rest of the solid, a dot a dangling bond, and (g) one molecule or atom in the gas.", "surface": "β-Si₃N₄(0001) with 6.0 NH₂ and 6.0 NH per nm². On the reacting Si atom, OH took the place of NH₂. The surface had already been through (*N)₂(*NH)Si(OH) + H₂O(g) → (*N)₂Si(OH)₂···*NH₂. Each earlier step gave the lowest such product that a search found, whatever its barrier. The reacting atom also has a dative bond to *NH₂, which the step's equation leaves out.", "molecules": ["H₂O, water"], "series": [{"series": "A molecule breaks one of a surface atom's bonds (the proton's relay: none; the surface: β-Si₃N₄(0001) with 6.0 NH₂ and 6.0 NH per nm²; the site: 1; the bond: to *N (a back bond); the atom's end groups: (OH)₂; the atom's bonds to the solid: 2; the earlier steps: 1 × H₂O)", "what_changes": "the etchant", "here": "H₂O"}, {"series": "A molecule breaks one of a surface atom's bonds (the etchant: H₂O; the surface: β-Si₃N₄(0001) with 6.0 NH₂ and 6.0 NH per nm²; the site: 1; the bond: to *N (a back bond); the atom's end groups: (OH)₂; the atom's bonds to the solid: 2; the earlier steps: 1 × H₂O)", "what_changes": "the proton's relay", "here": "none"}, {"series": "A molecule breaks one of a surface atom's bonds (the etchant: H₂O; the proton's relay: none; the atom's end groups: (OH)₂; the atom's bonds to the solid: 2; the earlier steps: 1 × H₂O; the kind of bond: one to the solid)", "what_changes": "the surface and its site, and where an atom has unlike bonds the one that breaks", "here": "β-Si₃N₄(0001) with 6.0 NH₂ and 6.0 NH per nm²; site 1; (*N)₂Si(OH)₂; bond to *N (a back bond)"}, {"series": "A molecule breaks one of a surface atom's bonds (the etchant: H₂O; the proton's relay: none; the surface: β-Si₃N₄(0001) with 6.0 NH₂ and 6.0 NH per nm²; the site: 1; the atom's end groups at first: (OH); the kind of bond: one to the solid; the earlier steps' gas: H₂O)", "what_changes": "the number of earlier steps on that atom, and where an atom has unlike bonds the one that breaks", "here": "1, (*N)₂Si(OH)₂, bond to *N (a back bond)"}], "method": {"slab": "The slab was cut from the bulk crystal, with five atomic planes. Its lowest layers are held at the bulk's places, and their cut bonds are capped with H. Its top was annealed with the learned potential PET-MAD-S 1.6, and r²SCAN+rVV10 then chose among several forms. For this record DFT relaxed all but the 60 held atoms of the slab's 161 (Si₄₅N₆₈H₄₆O₂), in a periodic cell of 13.16 by 13.16 Å at 120° (1.50 nm²) that is 25 Å high.", "dft": "Plane-wave PAW DFT, with a cutoff of 540 eV (around which the plane waves fade out), the Γ point alone, Gaussian smearing of 0.01 eV and a dipole correction. Each gas is one molecule in a box, at the same cutoff. Structures were converged on r²SCAN+rVV10's own forces, to 0.03 eV/Å unless a doubt says otherwise, by our optimiser, in which a learned potential only chooses the next point. Each energy is then a single point with a search for lower electronic states, magnetic ones included. The values in HSE06-D3(BJ), rev-vdW-DF2, RPBE and ωB97M-V are such single points on r²SCAN+rVV10's structures, and not those methods' own minima or saddles. RPBE has no dispersion term, so can put a state that dispersion binds, as it does a large adsorbed molecule, far too high.", "search": "Paths were searched with the potential PET-MAD (PET-MAD-S 1.6, learned from r²SCAN without spin), with D3(BJ) added. From 2 choices of reacting atoms it relaxed 209 poses with the bonds half made, tried to climb from 21 of them to saddles, and drove the bonds from 16 other starts, and found 26 paths, repeats included. 4 of the lowest paths were then tried in DFT. Each saddle has a negative curvature in DFT, and was followed down on both sides. A lower path, or another reaction altogether, may exist. Any barrier between the gas and the path's start wasn't searched for in DFT. Beside those counts, a second search from 28 new starts, with another learned potential, offered DFT one further path. The lowest product was also sought by a second search, from new starts. Adsorbed forms were then sought again, by 114 relaxations on PET-MAD, this time also keeping those in which a proton passes to a base. DFT relaxed none of the new forms. ", "clusters": "A value “on a cluster” is the slab's in ωB97M-V, plus the named method's less ωB97M-V's on H19N5O3Si5, which is cut from each structure around the reacting atoms, with H on its 12 cut bonds. A gas is its own cluster. Those runs are the DFT code's, all-electron and scalar-relativistic, with the functionals in x2c-TZVPPall with added diffuse functions, and with no counterpoise correction. CCSD(T) is on restricted Hartree–Fock orbitals, with a frozen core and frozen natural orbitals, in x2c-TZVPPall, and MP2 adds the step to x2c-QZVPPall with diffuse functions, without extrapolating. Whatever the cluster leaves out, such as most of a molecule's binding by dispersion, stays the hybrid's. As a test of the cut, the change from r²SCAN+rVV10 to ωB97M-V in the barrier differs by 0.00 eV between cluster and slab, or 0% of that value. The lowest product has a cluster of its own, around its reacting atoms and any other changed bonds, which is cut from the surface before the step too. No test of that cut is given.", "zero_point_terms": "They are harmonic, from the vibrations of 17 atoms at and around the reacting bonds, with all the others held.", "warnings": "The optimiser's points go through the program's interface for dynamics, which can warn of a trajectory's energy whenever the search jumps to an unrelated structure. A real change of electronic state at a given structure shows against its single point, and is then listed as a doubt."}, "known_errors": ["Where 17 saddles from the same search were set against experiments, mostly for small molecules on silicon and metals, r²SCAN+rVV10's energy from the gas was off by 0.38 eV on average (70% of their mean size), and too low in 16. Against seven measured activation energies of eliminations from silanes, halodisilanes and germanes in the gas, r²SCAN+rVV10 with zero-point terms was off by 0.18 eV on average (8%), and missed our mark on the changes between like reactions (0.28 eV off, or about 100% of their mean size). On those molecules ωB97M-V (7%) and CCSD(T) (5%) met our marks. The highest step of one atom's removal didn't predict the measured activation energies of eight whole etches of Si and SiO₂, and missed our mark. Three of those, all by halogens or their atoms, had a stage for which no path to a stable product was found, and the other five were off by 0.8 eV on average (about 80%).", "In a random 44 steps with a whole barrier, a harder search from another seed moved that by a mean 0.04 eV (3%), and lowered no highest saddle by over 0.05 eV, but in two it found only a barrier 0.3 or 0.5 eV (5 or 48%) higher. Of eight with a partial or stray path, it lowered one by 1.05 eV (75% of those barriers' mean). Of 11 with no barrier, it gave a saddle in one. ", "Energies are electronic ones, extrapolated to no smearing, with no zero-point, thermal or entropy terms and no spin–orbit coupling. They hold for this slab and coverage, and the slab's size wasn't varied for this case.", "A lower adsorbed form may still lie nearby. ", "A surface that earlier steps prepared may not be in its lowest form. "], "doubts": ["The crystal's own narrow channels run straight through the slab, to its held back.", "Some of these results are doubtful; see the notes after them."], "reacting_bonds": {"mechanism_searched": "The reacting Si atom gains OH, and the N atom from which it parts gains H.", "site_and_mechanism": "directly", "bonds_to_form": ["Si85–O162", "N79–H163"], "bonds_to_break": ["O162–H163", "Si85–N79"]}, "outcome": "Two saddles were found on the path. On the way other bonds change, and later change back (in intermediate 1, N103–H164 formed, and O162–H164 parted). A proton is held on the way by the surface's own N, so the surface helps this path as a base or a relay would. ", "values": [{"quantity": "barrier", "definition": "The energy of saddle 2 less that of the adsorbed complex. It's the path's largest rise from a minimum to a later saddle. The path itself starts 0.68 eV above the latter, and no barrier between those two was calculated. Each method takes its own largest such value, among the sound states that it calculated, so in RPBE it's from the adsorbed complex to saddle 1.", "eV": {"r²SCAN+rVV10": 1.02, "CCSD(T) on a cluster": 1.13, "HSE06-D3(BJ)": 1.17, "rev-vdW-DF2": 1.06, "RPBE": 1.23, "ωB97M-V": 1.09}, "agreement": "The slab's 4 methods with dispersion span 0.15 eV, or 15% of r²SCAN+rVV10's value.", "zero_point_term_to_add_eV": {"r²SCAN+rVV10": 0.02}}, {"quantity": "saddle's energy from the gas", "definition": "The energy of saddle 2 less that of the reactants apart. It's negative where the saddle lies below the gas's level. Each method takes its own largest such value, among the sound states that it calculated, so in RPBE it's from the reactants apart to saddle 1.", "eV": {"r²SCAN+rVV10": 0.43, "CCSD(T) on a cluster": 0.59, "HSE06-D3(BJ)": 0.61, "rev-vdW-DF2": 0.51, "RPBE": 0.98, "ωB97M-V": 0.54}, "agreement": "The slab's 4 methods with dispersion agree on the sign, and span 0.18 eV, or 42% of r²SCAN+rVV10's value. RPBE, without dispersion, has the same sign as r²SCAN+rVV10.", "zero_point_term_to_add_eV": {"r²SCAN+rVV10": 0.11}}, {"quantity": "reverse barrier", "definition": "The energy of saddle 2 less that of the path's end. It's the largest such rise on the way back from the path's end. Each method takes its own largest such value, among the sound states that it calculated, so in RPBE it's from the path's end to saddle 1.", "eV": {"r²SCAN+rVV10": 1.99, "CCSD(T) on a cluster": 2.08, "HSE06-D3(BJ)": 1.95, "rev-vdW-DF2": 1.92, "RPBE": 2.39, "ωB97M-V": 2.05}, "agreement": "The slab's 4 methods with dispersion span 0.13 eV, or 7% of r²SCAN+rVV10's value.", "zero_point_term_to_add_eV": {"r²SCAN+rVV10": 0.06}}, {"quantity": "adsorption energy", "definition": "The energy of the adsorbed complex less that of the reactants apart. It's negative where the gas binds, before it reacts. Only places near the reacting sites were searched.", "eV": {"r²SCAN+rVV10": -0.59, "CCSD(T) on a cluster": -0.55, "HSE06-D3(BJ)": -0.56, "rev-vdW-DF2": -0.55, "RPBE": -0.25, "ωB97M-V": -0.55}, "agreement": "The slab's 4 methods with dispersion agree on the sign, and span 0.04 eV, or 7% of r²SCAN+rVV10's value. RPBE, without dispersion, has the same sign as r²SCAN+rVV10.", "zero_point_term_to_add_eV": {"r²SCAN+rVV10": 0.09}}, {"quantity": "reaction energy", "definition": "The energy of the path's end less that of the reactants apart. It's negative where the step releases energy. The product is the minimum in which this path ends, and may not be the lowest.", "eV": {"r²SCAN+rVV10": -1.56, "CCSD(T) on a cluster": -1.49, "HSE06-D3(BJ)": -1.35, "rev-vdW-DF2": -1.42, "RPBE": -1.41, "ωB97M-V": -1.51}, "agreement": "The slab's 4 methods with dispersion agree on the sign, and span 0.21 eV, or 13% of r²SCAN+rVV10's value. RPBE, without dispersion, has the same sign as r²SCAN+rVV10.", "zero_point_term_to_add_eV": {"r²SCAN+rVV10": 0.05}}, {"quantity": "reaction energy to the lowest product found", "definition": "The same equation's energy, to the lowest product of a separate search over sites and conformers, which a learned potential proposed and DFT relaxed. No path to that product is given. This case's series take this value. Its route or site: directly. In it N79 is bonded to H163, Si43 and Si67; Si85 is bonded to O162, O159, O157 and N94; O162 is bonded to H164 and Si85; H163 is bonded to N79. The lowest product also has Si85–N99 parted, which its energy includes.", "eV": {"r²SCAN+rVV10": -1.68, "CCSD(T) on a cluster": -1.61, "HSE06-D3(BJ)": -1.47, "rev-vdW-DF2": -1.52, "RPBE": -1.48, "ωB97M-V": -1.64}, "agreement": "The slab's 4 methods with dispersion agree on the sign, and span 0.21 eV, or 12% of r²SCAN+rVV10's value. RPBE, without dispersion, has the same sign as r²SCAN+rVV10."}], "notes": ["No rate is given, since the barrier or the vibrations that were calculated don't support one."], "states": {"about": "All of these are r²SCAN+rVV10's, unless a key names another method. An atom's number is its place in the cell, and a bonded neighbour is any atom within about 1.3 times the sum of the covalent radii, which at a saddle can be a mere contact. Energies count from the surface before the step, with any arriving gas far away. An imaginary wavenumber is from DFT's curvature along a direction that the optimiser's model gave, so its size is a lower limit. Stiff vibrations are the harmonic ones above 1300 cm⁻¹, of the atoms around the reacting bonds alone. A slab's gap and edges are those of the whole thin slab at its k-points, surface states and underside included, so they aren't the material's own. Where a molecule has no bound empty level, its LUMO is a state of its box. The dipole is the whole cell's, and is positive where its positive end is on top.", "in_order": [{"state": "the surface before the step", "is": "a minimum", "lengths_Å": {"Si85–N79": 1.8}, "stiff_vibrations_per_cm": [1652, 3200, 3217, 3388, 3478, 3840], "bonded_neighbours_Å": {"N79": "Si67 1.72, Si43 1.74, Si85 1.80", "Si85": "O157 1.73, O159 1.75, N79 1.80, N94 1.83, N99 1.89"}, "bader_charges_e": {"N79": -2.39, "Si85": 3.25}, "gap_eV": {"r²SCAN+rVV10": 3.84, "HSE06-D3(BJ)": 4.34}, "band_edges_from_the_vacuum_eV": {"r²SCAN+rVV10": {"highest_filled": -4.41, "lowest_empty": -0.57}, "HSE06-D3(BJ)": {"highest_filled": -5.0, "lowest_empty": -0.67}}, "dipole_e_Å": 0.61}, {"state": "the arriving gas", "is": "a molecule of H₂O", "lengths_Å": {"O162–H163": 0.96}, "stiff_vibrations_per_cm": [1642, 3811, 3913], "bonded_neighbours_Å": {"O162": "H163 0.96, H164 0.96", "H163": "O162 0.96"}, "bader_charges_e": {"O162": -1.13, "H163": 0.57}, "homo_lumo_gap_eV": {"r²SCAN+rVV10": 7.22, "HSE06-D3(BJ)": 7.97}}, {"state": "the adsorbed complex", "is": "a minimum off the path, the lowest that was found with the gas whole, which may lie at another site", "energy_eV": -0.59, "lengths_Å": {"O162–H163": 0.98, "H163–O157": 1.78, "O162–H151": 2.16}, "bonded_neighbours_Å": {"H151": "N148 1.02", "O157": "H158 0.96, Si85 1.76", "O162": "H164 0.96, H163 0.98", "H163": "O162 0.98"}, "bader_charges_e": {"H151": 0.42, "O157": -1.4, "O162": -1.21, "H163": 0.63, "sum over the atoms from the gas": -0.03}, "gap_eV": {"r²SCAN+rVV10": 3.81, "HSE06-D3(BJ)": 4.31}, "dipole_e_Å": 0.64}, {"state": "the path's start", "is": "a minimum", "energy_eV": 0.09, "lengths_Å": {"Si85–O162": 2.9, "N79–H163": 3.84, "O162–H163": 0.99, "Si85–N79": 1.89}}, {"state": "saddle 1", "is": "a saddle", "energy_eV": 0.21, "lengths_Å": {"Si85–O162": 1.93, "N79–H163": 2.71, "O162–H163": 0.97, "Si85–N79": 2.0}, "angles_deg": {"H163–O162–Si85": 112, "N79–Si85–O162": 87, "O162–H163–N79": 80, "Si85–N79–H163": 61}, "imaginary_wavenumber_per_cm": 321, "bonded_neighbours_Å": {"N79": "Si67 1.71, Si43 1.74, Si85 2.00", "Si85": "O157 1.75, O159 1.80, O162 1.93, N94 1.82, N99 1.92, N79 2.00", "O162": "H163 0.97, H164 1.22, Si85 1.93", "H163": "O162 0.97"}, "bader_charges_e": {"N79": -2.35, "Si85": 3.26, "O162": -1.31, "H163": 0.55, "sum over the atoms from the gas": -0.18}, "gap_eV": {"r²SCAN+rVV10": 3.74, "HSE06-D3(BJ)": 4.25}, "dipole_e_Å": 0.6, "other_bonds_since_the_reactants": "N103–H164 formed, and O162–H164 parted"}, {"state": "intermediate 1", "is": "a minimum", "energy_eV": 0.2, "lengths_Å": {"Si85–O162": 1.87, "N79–H163": 2.64, "O162–H163": 0.97, "Si85–N79": 2.04}, "other_bonds_since_the_reactants": "N103–H164 formed, and O162–H164 parted"}, {"state": "saddle 2", "is": "a saddle", "energy_eV": 0.43, "lengths_Å": {"Si85–O162": 1.77, "N79–H163": 2.36, "O162–H163": 0.97, "Si85–N79": 2.52}, "angles_deg": {"H163–O162–Si85": 108, "N79–Si85–O162": 77, "O162–H163–N79": 102, "Si85–N79–H163": 55}, "imaginary_wavenumber_per_cm": 47, "bonded_neighbours_Å": {"N79": "Si67 1.66, Si43 1.68", "Si85": "O157 1.73, O159 1.73, O162 1.77, N94 1.82, N99 1.93", "O162": "H163 0.97, Si85 1.77", "H163": "O162 0.97"}, "bader_charges_e": {"N79": -2.3, "Si85": 3.25, "O162": -1.37, "H163": 0.56, "sum over the atoms from the gas": -0.28}, "gap_eV": {"r²SCAN+rVV10": 3.73, "HSE06-D3(BJ)": 4.23}, "dipole_e_Å": 0.56, "other_bonds_since_the_reactants": "N103–H164 formed, and O162–H164 parted"}, {"state": "the path's end", "is": "a minimum", "energy_eV": -1.56, "lengths_Å": {"Si85–O162": 1.63, "N79–H163": 1.02, "O162–H163": 2.57, "Si85–N79": 3.72}, "stiff_vibrations_per_cm": [1578, 3284, 3316, 3341, 3492, 3520, 3612, 3861], "bonded_neighbours_Å": {"N79": "H163 1.02, Si67 1.70, Si43 1.70", "Si85": "O162 1.63, O157 1.63, O159 1.65, N94 1.75", "O162": "H164 0.98, Si85 1.63", "H163": "N79 1.02"}, "bader_charges_e": {"N79": -2.03, "Si85": 3.29, "O162": -1.5, "H163": 0.41, "sum over the atoms from the gas": -0.46}, "gap_eV": {"r²SCAN+rVV10": 3.97, "HSE06-D3(BJ)": 4.49}, "dipole_e_Å": 0.39, "other_bonds_since_the_reactants": "Si85–N99 parted"}]}, "structures": {"about": "Positions in Å of the reacting groups and the atoms that hold them, with the vacuum along +z. The minima and saddles are r²SCAN+rVV10's. The slab is periodic in its plane, so two bonded atoms may be printed a cell apart.", "the path's start": "Si43 1.52 2.18 10.16; Si67 2.63 -0.17 11.60; N79 1.91 1.39 11.67; Si85 1.66 2.23 13.34; N94 2.24 3.82 13.12; N99 -0.20 2.39 12.97; N103 2.13 -1.16 12.94; O157 2.77 1.14 14.06; O159 1.10 2.52 15.04; O162 0.09 0.02 14.39; H163 -0.58 -0.51 13.90; H164 0.94 -0.28 13.98", "saddle 1": "Si43 1.51 2.17 10.18; Si67 2.66 -0.15 11.56; N79 1.86 1.35 11.67; Si85 1.48 2.07 13.49; N94 2.16 3.72 13.15; N99 -0.31 2.59 13.00; N103 2.19 -1.14 12.96; O157 2.84 1.22 14.17; O159 1.03 2.55 15.16; O162 0.53 0.42 13.85; H163 -0.11 0.21 13.15; H164 1.40 -0.36 13.52", "saddle 2": "Si43 1.52 2.16 10.18; Si67 2.68 -0.13 11.51; N79 1.87 1.31 11.59; Si85 1.31 2.22 13.88; N94 2.09 3.74 13.28; N99 -0.38 2.70 13.08; N103 2.25 -1.09 13.00; O157 2.69 1.49 14.63; O159 0.60 2.73 15.37; O162 0.58 0.60 13.88; H163 0.20 0.45 13.01; H164 1.69 -0.36 13.56", "the path's end": "Si43 1.49 2.21 10.10; Si67 2.70 -0.21 11.54; N79 1.97 1.32 11.46; Si85 2.08 2.72 14.91; N94 2.26 3.86 13.60; N99 -0.27 2.54 12.96; N103 2.21 -1.00 13.00; O157 3.52 2.53 15.66; O159 0.95 3.29 15.97; O162 1.53 1.21 14.64; H163 2.13 1.95 12.25; H164 1.87 0.48 14.07"}, "notes_on_the_results": {"doubts": ["The path's start lies 0.68 eV above the adsorbed complex. No path up to it was converged, so a higher saddle may lie there.", "By the path's end, Si85–N99 parted too. The equation doesn't show that, and the energies include it."]}, "run_times": ["relaxations with the learned potential PET-MAD and D3(BJ), 2 runs (158 to 161 atoms): 83 to 597 s each on 8 vCPUs (AMD EPYC, Intel Xeon).", "r²SCAN+rVV10 relaxation, with the learned potential PET-MAD choosing the steps, 16 runs (158 to 164 atoms): 38 to 498 s each on 16 vCPUs (AMD EPYC, AMD EPYC 9755, Intel Xeon).", "r²SCAN+rVV10 single point, with a search for lower electronic states, 24 runs (158 to 164 atoms): 45 to 169 s each on 16 vCPUs (AMD EPYC, Intel Xeon, Intel Xeon 6975P-C).", "search for the lowest product with the learned potential PET-MAD and D3(BJ), 4 runs (161 to 164 atoms): 407 to 1,193 s each on 16 vCPUs (AMD EPYC, Intel Xeon).", "r²SCAN+rVV10 relaxation of a molecule in the DFT code, with the learned potential PET-MAD choosing the steps (3 atoms): 9 s on 8 vCPUs (AMD EPYC).", "r²SCAN+rVV10 single point of a molecule in the DFT code, with a search for lower electronic states (3 atoms): 13 s on 8 vCPUs (AMD EPYC).", "search for the step's paths with the learned potential PET-MAD and D3(BJ) (164 atoms): 7,475 s on 16 vCPUs (AMD EPYC).", "starts for a second search with the learned potential PET-MAD and D3(BJ) (164 atoms): 409 s on 8 vCPUs (Intel Xeon).", "searches for saddles and their ends with a learned potential, and not DFT (164 atoms): 199 s on one shared H100.", "single points on a second search's paths with the learned potential PET-MAD and D3(BJ) (164 atoms): 146 s on 4 vCPUs (AMD EPYC).", "r²SCAN+rVV10 search for saddles and their ends in the DFT code, with the learned potential PET-MAD choosing the steps (164 atoms): 3,069 s on 16 vCPUs (Intel Xeon).", "first guesses at the step's saddles with the learned potential PET-MAD and D3(BJ) (164 atoms): 451 s on 16 vCPUs (AMD EPYC).", "relaxations with a learned potential, and not DFT (164 atoms): 75 s on one shared H100.", "checks of the proposed structures with the learned potential PET-MAD and D3(BJ) (164 atoms): 29 s on 8 vCPUs (AMD EPYC).", "rev-vdW-DF2 single point, with a search for lower electronic states, 2 runs (161 to 164 atoms): 39 to 88 s each on 16 vCPUs (AMD EPYC, Intel Xeon).", "RPBE single point, with a search for lower electronic states, 2 runs (161 to 164 atoms): 40 to 63 s each on 16 vCPUs (Intel Xeon).", "HSE06-D3(BJ) single point, with a search for lower electronic states, 2 runs (161 to 164 atoms): 14 to 24 s each on one H100.", "ωB97M-V single point, with a search for lower electronic states, 2 runs (161 to 164 atoms): 27 s each on one H100.", "rev-vdW-DF2 single point of a molecule in the DFT code, with a search for lower electronic states (3 atoms): 9 s on 8 vCPUs (AMD EPYC).", "RPBE single point of a molecule in the DFT code, with a search for lower electronic states (3 atoms): 6 s on 8 vCPUs (AMD EPYC).", "HSE06-D3(BJ) single point of a molecule in the DFT code, with a search for lower electronic states (3 atoms): 11 s on 8 vCPUs (AMD EPYC).", "ωB97M-V single point of a molecule in the DFT code, with a search for lower electronic states (3 atoms): 30 s on 8 vCPUs (AMD EPYC).", "rev-vdW-DF2 single points on 3 structures in the DFT code, with a search for lower electronic states (164 atoms): 174 s on 16 vCPUs (AMD EPYC).", "RPBE single points on 3 structures in the DFT code, with a search for lower electronic states (164 atoms): 82 s on 16 vCPUs (AMD EPYC).", "HSE06-D3(BJ) single points on 3 structures in the DFT code, with a search for lower electronic states (164 atoms): 41 s on one H100.", "ωB97M-V single points on 3 structures in the DFT code, with a search for lower electronic states (164 atoms): 106 s on one H100.", "r²SCAN+rVV10 force constants by finite differences in the DFT code, 9 runs (161 to 164 atoms): 511 to 1,485 s each on 16 vCPUs (AMD EPYC, Intel Xeon).", "r²SCAN+rVV10 force constants by finite differences in the DFT code (3 atoms): 32 s on 8 vCPUs (AMD EPYC).", "search for adsorbed complexes with the learned potential PET-MAD and D3(BJ), 2 runs (164 atoms): 739 to 1,045 s each on 16 vCPUs (AMD EPYC, Intel Xeon).", "r²SCAN+rVV10 search for a saddle and its ends in the DFT code, with the learned potential PET-MAD choosing the steps, 2 runs (164 atoms): 318 to 450 s each on 16 vCPUs (AMD EPYC).", "rev-vdW-DF2 single points on 4 structures in the DFT code, with a search for lower electronic states (164 atoms): 145 s on 16 vCPUs (AMD EPYC).", "RPBE single points on 4 structures in the DFT code, with a search for lower electronic states (164 atoms): 93 s on 16 vCPUs (AMD EPYC).", "HSE06-D3(BJ) single points on 4 structures in the DFT code, with a search for lower electronic states (164 atoms): 54 s on one H100.", "ωB97M-V single points on 4 structures in the DFT code, with a search for lower electronic states (164 atoms): 129 s on one H100.", "single points of a molecule or a capped cluster in HSE06-D3(BJ), ωB97M-V, r²SCAN+rVV10, in a triple-zeta basis, in the DFT code, 8 runs (3 to 32 atoms): 2 to 36 s each on 8 vCPUs (AMD EPYC).", "CCSD(T) of a molecule or a capped cluster in a triple-zeta basis, with MP2 in a quadruple-zeta one, in the DFT code, 7 runs (24 to 32 atoms): 119 to 603 s each on 32 vCPUs (AMD EPYC, Intel Xeon).", "CCSD(T) of a molecule or a capped cluster in a triple-zeta basis, with MP2 in a quadruple-zeta one, in the DFT code (3 atoms): 3 s on 8 vCPUs (AMD EPYC)."]}